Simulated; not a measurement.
{"formula": "Y2Mo2C3", "space_group": "C2/m", "property": "surface energy and work function", "of": {"face": "(3 1 -1)", "termination": "Mo, with Y2C3 at 0.37 Å beneath it as cut"}, "method": {"name": "r²SCAN on a slab", "program": "dft", "known_error": "In our r²SCAN tests, work functions were 0.2 eV too low on average and up to 0.7 (37 faces of 16 crystals), and five elements' mean surface energies within 21% of measurement; compounds' are untested."}, "notes": ["The surface stress is rough: in our test on one face of a metal, it went from 0.8 to 1.9 N/m with the mesh and the thickness.", "The slab is bare and stoichiometric. A learned potential (PET-OMat) chose its cut and starting positions, from which r²SCAN relaxed it. A reconstruction may have been missed, and no other thickness was tried."], "caution": "The crystal's structure or ground state is in some doubt; see the notes after the results.", "structure": {"cell": {"a": 11.755, "b": 3.345, "c": 5.727, "beta": 112.71}, "sites": [["Y", "4i", 0.3902, 0, 0.1764], ["Mo", "4i", 0.1577, 0, 0.3249], ["C", "2a", 0, 0, 0], ["C", "4i", 0.2487, 0, 0.7313]], "relaxed_in": "r²SCAN", "starting_structure": "a calculated one, made by putting other elements into a structure from the Materials Project or the Crystallography Open Database and relaxing it with the learned potential PET-OMat", "slab": {"atoms": 35, "thickness_A": 12.4, "surface_cell": {"a": 6.63, "b": 6.65, "gamma": 71.2}}}, "values": {"surface_energy_J_per_m2": 1.61, "work_function_eV": 3.47, "tensile_surface_stress_averaged_over_directions_N_per_m": 1.2, "outer_atoms_move_out_from_slab_middle_A": {"Mo": -0.28}}, "ground_state": {"method": "r²SCAN", "program": "dft", "energy_above_hull_meV_per_atom": 0, "magnetic_order": "none"}, "notes_on_the_results": {"notes": ["The cut breaks 19.2 Y–Mo (3.16 to 3.54 Å), 9.6 Y–C (2.53 to 2.55 Å), 7.2 Mo–Mo (2.86 to 3.34 Å), 7.2 Y–Y (3.34 to 3.55 Å) and 4.8 Mo–C (2.09 Å) bonds per nm², for the two new faces together.", "The remaining notes are on the crystal's structure and ground state.", "Learned potentials relaxed some other structures of this formula and put them higher, and DFT didn't calculate them, so one may still be lower."]}, "run_times": {"this_property": ["The learned potential PET-OMat, first guess at the structure, which DFT may not use (7 atoms): 10 s on 4 vCPUs (AMD EPYC).", "The learned potential PET-OMat, screening and relaxations of candidate slabs, 3 runs (at most 112 atoms): from 40 s (1 face) to 3.3 min (15 faces) on 16 vCPUs (AMD EPYC), summing to 4.8 min.", "r²SCAN relaxation in a fixed cell, 2 runs (cell with vacuum, 6 steps): 52 s (35 atoms, 36 k-points) and 53 s (42 atoms, 44 k-points) on 16 vCPUs.", "r²SCAN relaxation in a fixed cell (21 atoms, 77 k-points, cell with vacuum, 5 steps): 1.8 min on 4 vCPUs (Intel Xeon 6975P-C).", "r²SCAN relaxation in a fixed cell (21 atoms, 66 k-points, cell with vacuum, 7 steps): 4 s on one H100 GPU.", "r²SCAN single point, 5 runs: from 65 s (7 atoms, 2,187 k-points) to 5.5 min (21 atoms, 170 k-points, cell with vacuum) on 4 vCPUs, summing to 17 min.", "r²SCAN single point, 3 runs: from 26 s (7 atoms, 1,989 k-points) to 54 s (42 atoms, 85 k-points, cell with vacuum) on 16 vCPUs (Intel Xeon), summing to 2.0 min.", "Together these used 3.5 vCPU-hours and 4 s of an H100.", "These runs were for 4 cuts of its faces together."]}}